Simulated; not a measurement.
{"formula": "TiCoSb", "space_group": "F-43m", "property": "relaxed structure and ground state", "method": {"name": "rev-vdW-DF2", "program": "VASP 6.6.1", "in_general": "The crystal is relaxed with density functional theory in VASP, a plane-wave PAW code, using rev-vdW-DF2, a nonlocal van der Waals functional, with spin. DFT starts from a learned potential's guess (PET-MAD or PET-OMat) where that lies near the starting structure, and from the starting structure too where the guess goes far. A few collinear magnetic orders are tried wherever a moment survives, and the relaxation keeps the starting symmetry unless such an order lowers it. All this is at 0 K, for perfectly ordered crystals, without zero-point energy, spin–orbit coupling or a Hubbard U. VASP gives the energies, forces and stresses, and our own optimiser moves the atoms and the cell, with the stress corrected for the finite cutoff."}, "structure": {"cell": {"a": 5.859}, "sites": [["Ti", "4a", 0, 0, 0], ["Co", "4c", 0.25, 0.25, 0.25], ["Sb", "4b", 0.5, 0.5, 0.5]], "relaxed_in": "rev-vdW-DF2", "starting_structure": "a calculated one from the Materials Project", "before_relaxation": {"space_group": "F-43m", "cell": {"a": 5.857}, "sites": [["Ti", "4a", 0, 0, 0], ["Co", "4c", 0.25, 0.25, 0.25], ["Sb", "4b", 0.5, 0.5, 0.5]]}}, "values": {"volume_Å3_per_atom": 16.76, "density_g_per_cm3": 7.55, "formation_energy_eV_per_atom": -0.662, "band_gap_eV": 1.07, "least_direct_gap_eV": 1.74, "magnetic_order": "none"}, "notes_on_the_results": {"notes": ["Relaxed TiCoSb: space group F-43m, 3 atoms in the primitive cell, 16.76 Å³ per atom, 7.55 g/cm³", "Neighbours: Ti has 4 Co at 2.54 Å and 6 Sb at 2.93 Å. Co has 4 Sb at 2.54 Å and 4 Ti at 2.54 Å. Sb has 4 Co at 2.54 Å and 6 Ti at 2.93 Å.", "Formation energy: −0.662 eV per atom, from ω-Ti (space group P6/mmm; rev-vdW-DF2 puts this form 11 meV per atom lower than hcp Ti), ferromagnetic hcp Co (space group P6_3/mmc) and rhombohedral Sb (space group R-3m).", "Magnetism: no moments survive from a start with parallel spins.", "Band gap (rev-vdW-DF2): 1.07 eV, indirect, from Γ to X. The least direct gap is 1.74 eV, at a point near k = (0.21, 0.21, 0). Here k is in the reciprocal axes of the conventional cell."]}, "run_times": {"this_calculation": ["VASP, rev-vdW-DF2 single point, 2 runs (3 atoms): 21 s (5×5×5 k-mesh, spin-polarised, light settings) and 29 s (7×7×7 k-mesh) on 16 vCPUs.", "The learned potential PET-OMat, finite-difference Hessian to precondition DFT's relaxation (3 atoms): 7 s on 4 vCPUs (AMD EPYC).", "VASP, rev-vdW-DF2 relaxation (3 atoms, 5×5×5 k-mesh, 3 steps): 49 s on 16 vCPUs (AMD EPYC).", "VASP, rev-vdW-DF2 single point with band energies (3 atoms, 6×6×6 k-mesh, bands at 92 k-points): 52 s on 16 vCPUs (AMD EPYC).", "Together these used 41 vCPU-minutes."]}}